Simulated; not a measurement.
{"formula": "Ba4YCuW2O12", "space_group": "P4/mmm", "property": "Seebeck coefficient against doping and temperature", "of": {"carriers": "electrons"}, "method": {"name": "Boltzmann equation at a constant relaxation time, on HSE06's bands with spin–orbit coupling, as our own script fitted them to its levels and r²SCAN's", "program": "The DFT code and BoltzTraP2 26.3.1", "known_error": "In our tests on five undoped semimetals at 300 K, it had the wrong sign in two, and missed the measured coefficients by 8 to 79 μV/K, while it gave another, Fe₂VAl, a false gap of about 1 eV. In later tests with the DFT code on ScAs and WSi₂, whose bands overlap by over 1 eV, it had the right signs, and missed their small coefficients by up to 7 μV/K. In our tests on 16 doped crystals with gaps under 1 eV in r²SCAN, it missed 66 measured coefficients by 20 μV/K in the median, and nine in ten by under 70. Our checks add no k-points between the lines that a note describes, so a value can occasionally be off by several times what they show, above all where many bands cross near an edge, as in a supercell."}, "notes": ["Each mass is that of one parabolic band with as many electrons and the same conductivity or Seebeck coefficient.", "While one sign of carrier conducts, the coefficient depends on how the relaxation time changes with energy, and not on its length. The second set of values has scattering in proportion to the density of states, which in doped crystals missed measurements by more, nearly always falling short, and sometimes had the wrong sign.", "The highest power factor is sought among the dopings of 10¹⁷ to 10²¹ per cm³ that give the coefficient the carriers' own sign, and leave the Fermi level within 0.5 eV of the gap.", "Doping only moves the Fermi level in the static crystal's bands, which is crude at 10²¹ per cm³. Phonon drag and polarons are left out, and whether the crystal can be so doped or so heated isn't calculated.", "The remaining notes are on the crystal's structure and ground state.", "r²SCAN binds monovalent Cu in oxides too weakly against divalent Cu and the metal, by about 0.1 eV for each Cu atom in our test against measurement. So it makes Cu₂O unstable against CuO and Cu, though the real one is stable.", "r²SCAN puts Cu's and Ag's filled d levels too high, so such a compound's gap is typically 0.8 to 1.5 eV too narrow, and can close."], "caution": "Some of these results are doubtful; see the notes after them.", "values": {"net_doping_per_cm3": [1e+18, 1e+19, 1e+20, 1e+21], "seebeck_coefficient_microvolt_per_K": {"300 K": [-520, -321, -127, -16], "600 K": [-579, -381, -184, -36], "900 K": [-612, -417, -220, -59]}, "seebeck_coefficient_with_scattering_by_density_of_states_microvolt_per_K": {"300 K": [-514, -316, -123, -6], "600 K": [-572, -374, -176, -4], "900 K": [-602, -404, -205, -11]}, "seebeck_coefficient_by_axis_microvolt_per_K": {"a": {"300 K": [-520, -321, -127, -16], "600 K": [-579, -381, -184, -33], "900 K": [-612, -416, -219, -51]}, "c": {"300 K": [null, null, null, null], "600 K": [null, null, null, null], "900 K": [null, null, null, -366]}}, "conductivity_over_relaxation_time_1e18_per_ohm_m_s": {"300 K": [0.041, 0.41, 4.0, 31], "600 K": [0.04, 0.4, 3.9, 30], "900 K": [0.038, 0.38, 3.7, 29]}, "conductivity_over_relaxation_time_by_axis_1e18_per_ohm_m_s": {"a": {"300 K": [0.062, 0.62, 6.1, 46], "600 K": [0.059, 0.59, 5.8, 45], "900 K": [0.057, 0.57, 5.5, 42]}, "c": {"300 K": [null, null, null, null], "600 K": [null, null, null, null], "900 K": [null, null, null, 2.0]}}, "undoped_seebeck_coefficient_microvolt_per_K": {"900 K": -358}, "undoped_seebeck_coefficient_with_scattering_by_density_of_states_microvolt_per_K": {"900 K": -758}, "undoped_seebeck_coefficient_by_axis_microvolt_per_K": {"a": {"900 K": -441}, "c": {"900 K": 1004}}, "undoped_conductivity_over_relaxation_time_1e18_per_ohm_m_s": {"900 K": 0.0035}, "undoped_conductivity_over_relaxation_time_by_axis_1e18_per_ohm_m_s": {"a": {"900 K": 0.0049}, "c": {"900 K": 0.0006}}, "undoped_carriers_of_each_sign_per_cm3": {"900 K": 6.8e+16}, "fermi_level_above_the_conduction_band_bottom_eV": {"300 K": [-0.1, -0.04, 0.04, 0.39], "600 K": [-0.24, -0.12, 0.02, 0.38], "900 K": [-0.4, -0.22, -0.02, 0.35]}, "conductivity_mass_in_electron_masses": {"300 K": [0.68, 0.68, 0.7, 0.91], "600 K": [0.71, 0.71, 0.72, 0.93], "900 K": [0.75, 0.75, 0.76, 0.99]}, "seebeck_mass_in_electron_masses": {"300 K": [1.2, 1.2, 1.0, 0.54], "600 K": [0.97, 0.97, 0.9, 0.6], "900 K": [0.86, 0.85, 0.82, 0.66]}, "highest_power_factor_over_relaxation_time_1e10_W_per_m_K2_s": {"300 K": 7.0, "600 K": 13, "900 K": 19}, "doping_at_that_power_factor_per_cm3": {"300 K": 6e+19, "600 K": 1e+20, "900 K": 2e+20}, "seebeck_coefficient_at_that_power_factor_microvolt_per_K": {"300 K": -168, "600 K": -171, "900 K": -171}, "gap_of_these_bands_eV": 1.37}, "structure": {"cell": {"a": 5.876, "c": 8.365}, "sites": [["Ba", "4i", 0, 0.5, 0.2659], ["Y", "1a", 0, 0, 0], ["Cu", "1d", 0.5, 0.5, 0.5], ["W", "1b", 0, 0, 0.5], ["W", "1c", 0.5, 0.5, 0], ["O", "2g", 0, 0, 0.2661], ["O", "2h", 0.5, 0.5, 0.2272], ["O", "4j", 0.2666, 0.2666, 0], ["O", "4k", 0.2304, 0.2304, 0.5]], "relaxed_in": "r²SCAN", "starting_structure": "a calculated one from the Materials Project"}, "ground_state": {"method": "r²SCAN", "program": "dft", "energy_above_hull_meV_per_atom": 39, "magnetic_order": "none"}, "notes_on_the_results": {"notes": ["The bands are r²SCAN's, corrected by a fit to HSE06's own levels at 36 k-points. Near the edges the fit misses a point that is left out of it by about 2 meV, on average.", "The bands have a gap of 1.37 eV, against a gap of 0.12 eV in r²SCAN with spin–orbit coupling.", "Within 0.3 eV of their bottom, the conduction bands have minima at Γ (one valley).", "The sums count the calculated bands' states within 1.2 eV of the band edges, with BoltzTraP2's limit on the Fermi function's argument (fd._FD_XMAX) set to 60. For the second set, our script finds the mean squared velocity at each energy in bins of 0.005 meV, on up to eight randomly shifted k-meshes.", "BoltzTraP2 interpolated the bands from 290 k-points that symmetry leaves distinct, and misses further points near the edges by about 1 meV. The crystal's lattice planes lie up to 8.4 Å apart, so each k-point near a band edge was put on a line of 12 across the zone, at right angles to those planes. As a check, the sums were repeated with lines of half as many, and with a Fourier series that is smoother from one line to the next, each time with other random shifts. That changes the given tables of Seebeck coefficients and conductivities by 4% or less, with a coefficient's size taken as at least 86 μV/K and at most 500. The values along an axis are null wherever it conducts under 2% as well as the best, since the fit's errors of a few meV can exceed the bands' own dispersion along it.", "The undoped values hang on the gap, and the coefficient above all on the assumption that electrons and holes have the same relaxation time. At 900 K they hold only for a perfect crystal, since a real one's defects can outnumber so few carriers. At 300 and 600 K so few carriers cross the gap that they aren't given.", "The values without an axis are for grains of all orientations side by side. It can conduct under 5% as well along c as it does at best, so the coefficient there is of little use, and a few carriers of the other sign can set it."]}, "run_times": {"this_property": ["r²SCAN+SOC single point with band energies, 5 runs (20 atoms, 64 k-points): from 12 s (bands at 6 k-points) to 1.7 min (bands at 61 k-points) on 16 vCPUs, summing to 3.2 min.", "Gaussian-process model of a hybrid's correction to the bands, 3 runs: 1 to 2 s each on 4 vCPUs (AMD EPYC), summing to 4 s.", "HSE06+SOC single point with band energies, 3 runs (20 atoms, 18 k-points, light settings): from 1.7 min (bands at 9 k-points) to 1.8 min (bands at 12 k-points) on 32 vCPUs (Intel Xeon), summing to 5.3 min.", "r²SCAN+SOC single point with band energies, 2 runs (20 atoms, 64 k-points, bands at 69 k-points): 47 s to 2.0 min each on 16 vCPUs (Intel Xeon).", "BoltzTraP2, band interpolation and Boltzmann transport, 3 runs (20 atoms, 9 bands): from 13 s (178 irreducible k-points) to 15 s (290 irreducible k-points) on 4 vCPUs (AMD EPYC), summing to 41 s.", "BoltzTraP2, band interpolation and search for valleys (20 atoms, 9 bands, 158 irreducible k-points): 3 s on 4 vCPUs (AMD EPYC).", "Together these used 4.5 vCPU-hours."]}}